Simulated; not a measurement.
{"formula": "Ni8Pt6Al", "space_group": "P-1", "property": "electric field gradients and quadrupole couplings", "method": {"name": "r²SCAN", "program": "our DFT code", "known_error": "These runs use our DFT code's usual PAW data, as the ground state did."}, "notes": ["The gradients are for atoms at rest. Vzz is the tensor's principal value of largest size. A coupling is the size of eQVzz/h, for the isotope's tabulated quadrupole moment Q (Stone, IAEA, INDC(NDS)-0833, 2021). A site's number counts its element's sites in the structure's order.", "Spin–orbit coupling is left out, which can move the gradients at and beside Pt. In our tests it moved some heavy elements' by next to nothing, and Bi's in Bi₂Se₃ by over half.", "The gradients are those of the magnetic state, whose order, uneven filling of the orbitals or slight distortion can give a site a gradient or an asymmetry that the structure's symmetry forbids. Where it makes a site's atoms differ, the largest is given. An NQR line leaves out the hyperfine field of that order, which would split it.", "The remaining notes are on the crystal's structure and ground state.", "r²SCAN can give a metal moments that are too large, or that the real one lacks, and can choose the wrong order."], "caution": "Some of these results are doubtful; see the notes after them.", "structure": {"cell": {"a": 4.588, "b": 6.887, "c": 6.926, "alpha": 95.65, "beta": 108.28, "gamma": 108.82}, "sites": [["Ni", "2i", 0.0603, 0.4679, 0.3316], ["Ni", "2i", 0.2762, 0.8621, 0.3335], ["Ni", "2i", 0.3314, 0.3338, 0.6651], ["Ni", "2i", 0.3932, 0.8012, -0.0006], ["Pt", "2i", 0.1379, 0.9435, 0.6754], ["Pt", "2i", 0.1932, 0.3935, 0.993], ["Pt", "2i", 0.4796, 0.2753, 0.3406], ["Al", "1a", 0, 0, 0]], "relaxed_in": "r²SCAN", "starting_structure": "a calculated one from the Alexandria database"}, "values": {"sites": {"Ni1": {"Vzz_1e21_V_per_m2": 1.55, "asymmetry": 0.44, "isotope": "61Ni", "quadrupole_coupling_size_MHz": 6.07, "highest_NQR_line_MHz": 3.13}, "Ni2": {"Vzz_1e21_V_per_m2": -1.61, "asymmetry": 0.27, "isotope": "61Ni", "quadrupole_coupling_size_MHz": 6.31, "highest_NQR_line_MHz": 3.19}, "Ni3": {"Vzz_1e21_V_per_m2": 1.68, "asymmetry": 0.45, "isotope": "61Ni", "quadrupole_coupling_size_MHz": 6.59, "highest_NQR_line_MHz": 3.41}, "Ni4": {"Vzz_1e21_V_per_m2": -3.25, "asymmetry": 0.28, "isotope": "61Ni", "quadrupole_coupling_size_MHz": 12.7, "highest_NQR_line_MHz": 6.45}, "Pt1": {"Vzz_1e21_V_per_m2": -5.74, "asymmetry": 0.59, "Vzz_axis": "at 84° to its shortest bond (to Al)"}, "Pt2": {"Vzz_1e21_V_per_m2": -5.13, "asymmetry": 0.63, "Vzz_axis": "at 39° to its shortest bond (to Ni)"}, "Pt3": {"Vzz_1e21_V_per_m2": 3.77, "asymmetry": 0.52, "Vzz_axis": "at 33° to its shortest bond (to Ni)"}, "Al": {"Vzz_1e21_V_per_m2": 1.44, "asymmetry": 0.26, "isotope": "27Al", "quadrupole_coupling_size_MHz": 5.1, "highest_NQR_line_MHz": 1.51}}}, "ground_state": {"method": "r²SCAN", "program": "our DFT code", "energy_above_hull_meV_per_atom": 50, "magnetic_order": "ferromagnetic"}, "notes_on_the_results": {"notes": ["By Löwdin's projections in our DFT code, Pt1's d orbitals hold 9.04 electrons, and dxy + dx²−y² − (dxz + dyz)/2 − dz² is +0.02, with z along the axis of Vzz; Pt2's d orbitals hold 9.04 electrons, and dxy + dx²−y² − (dxz + dyz)/2 − dz² is +0.02, with z along the axis of Vzz; Pt3's d orbitals hold 9.04 electrons, and dxy + dx²−y² − (dxz + dyz)/2 − dz² is −0.03, with z along the axis of Vzz. These counts move charge from anions to cations, so they compare only between sites with like neighbours, and to about 0.03 electron. A positive imbalance makes Vzz more positive, but uneven p orbitals, which aren't counted, often outweigh it.", "The gradient at Pt1, Pt2 and Pt3 is what is left of large parts that cancel.", "The gradient at Ni1, Ni2, Ni3 and Ni4 is less sure than the known error says. In our repeats of gradients over 0.3 × 10²¹ V/m² that passed our other checks, our DFT code's and VASP's sizes differed by over a quarter at 17 of 48 sites of Ni, against 4% of the sites of most other elements.", "At Ni1, Ni2, Ni3, Ni4 and Al, a coarser mesh of k-points may change the gradient by up to a quarter, or by 0.04 × 10²¹ V/m² where it is small.", "We haven't compared a gradient at Pt1, Pt2 and Pt3 with measurement, so the known error doesn't cover it."]}, "run_times": {"this_property": ["Our DFT code, r²SCAN single point with electric field gradients (15 atoms, 1,056 k-points, spin-polarised): 3.9 min on 16 vCPUs (Intel Xeon).", "Our DFT code, r²SCAN single point with electric field gradients on a coarser k-mesh as a check (15 atoms, 539 k-points, spin-polarised): 4.5 min on 16 vCPUs (Intel Xeon).", "Our DFT code, r²SCAN single point (15 atoms, 528 k-points, spin-polarised): 3.2 min on 16 vCPUs (Intel Xeon).", "Together these used 3.1 vCPU-hours."]}}